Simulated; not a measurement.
{"film": "amorphous InGaZnO₄ (cooled at 270 K/ps)", "defect": "one added H", "method": "Plane-wave PAW DFT in VASP 6.6.1, with the potentials In_d, Ga_d_GW, Zn, O and H, at 450 eV, in a periodic amorphous cell of about 72 metal atoms, made self-consistent at the one k-point (¼, ¼, ¼). Each run begins with a rough one in PBEsol, which in a charged cell gives a BRMIX warning, as it starts from neutral atoms. Every run is a single point at a structure that r²SCAN relaxed in our DFT code, in a cell that a learned potential had quenched. A defect's structure is a minimum from a search about one site. It needn't be the lowest there, nor its charge the stable one. The cell has one defect for about 100 O, and a uniform background cancels any charge. Its O are matched to the perfect film's by the least movement, which also names any vacant site, and a distance from the defect is from the nearest of that site and its H. r²SCAN and LAK are meta-GGAs, and HSE06 is a screened hybrid. A shift is a core electron's binding energy, as XPS sees it, less its element's mean in the perfect cell. An initial-state shift has no hole, and is that of the depth of r²SCAN's 1s level, for the metals too. A shift with the hole comes from the cost in total energy of taking an electron from one atom's O 1s, In 3d, Ga 2p or Zn 2p shell and out of the cell, while the valence electrons relax, without spin, and the atoms and the other core electrons are held. That cost less the 1s level's depth is set against its mean over eight O, or two atoms of that metal, drawn at random from the perfect cell, and the difference is added to the initial-state shift. A defect's cell is aligned with the perfect one on the levels of the half of the atoms that lie furthest from the defect. The atoms described are any hydroxyl's O, the nearest metal to any H on metal and, where electrons are trapped, the nearby metal or pair of metals whose spheres gain most s electrons in r²SCAN. Beside an H, those must also match the metals that hold the electrons in our DFT code. If that leaves no O or no metal, the most changed one is added, which is that within 4 Å whose 1s level the defect moves most, up or down. In, Ga and Zn count as bonded to O within 2.65, 2.35 and 2.5 Å, and to H within 2.45, 2.2 and 2.25, and H to O within 1.3.", "film's_making": "The film is modelled by 8 cubic, periodic and stoichiometric cells of 168 atoms, with no surface and no hydrogen of their own. A learned potential cooled each from a melt, at 270 K/ps from 1,900 to 700 K, at no pressure. r²SCAN relaxed the cells to zero pressure, though a cube keeps a shear stress of about 1 GPa, and aged them: it put a vacancy (neutral, and +2) or a proton at each O, or a hydride beside each metal atom, relaxed, undid that and relaxed again, and kept any form that was over 0.04 eV lower with no O–O or metal–metal bond. A wider search can still find lower ones. A sputtered or ALD film isn't made so, and its structure may differ.", "known_errors": "An initial-state shift can have the wrong sign beside a defect: in our first 450 or so defects, r²SCAN's hole added 0.4 to 1.0 eV at a hydroxyl, and took 0.3 to 1.0 eV from a metal with trapped electrons, 0.2 ± 0.1 from a hydride's metal and 0.1 ± 0.2 from an O beside a vacancy. Beside a charged defect that was alone, with no free carriers, the shifts would be roughly 0.2 eV higher for each positive charge and lower for each negative one, which can be 100% of them, and that isn't added. The few drawn atoms leave the zero of the shifts with a hole unsure by about 0.04 eV, or 8% of a shift of 0.5 eV. In five defects' cells, a cutoff of 600 eV or four k-points moved r²SCAN's shifts by at most 0.01 eV, or 2% of their mean size. Between gases, such shifts were within about 5% of those of PySCF with all electrons, though each metal had only two or three gases. No larger cell was tried, and no second code has repeated a film.", "lab_check": "Against hydroxyls' measured O 1s shifts in eight crystalline hydroxides and oxyhydroxides, r²SCAN's were 14% (0.16 eV) off on average, mostly too small, which passes our bar of 25%. LAK's and HSE06's were 12% off. In amorphous InGaZnO₄, ZnGa₂O₄ and ZnAl₂O₄, seven separations of O 1s from a metal's line, less the same in that metal's own oxide, were 92% (0.23 eV) off in r²SCAN, which misses that bar, though the sources themselves scatter by 0.1 to 0.3 eV. The shifts of metal–metal bonds in GaSe and InSe had the right sign and were 33% too small, but are too few for a test. No shift at a vacancy or a hydride was checked.", "series": "XPS shifts: added H atoms in amorphous InGaZnO₄ (cooled at 270 K/ps)", "cell": {"name": "cell 8, site 81", "atoms_with_no_defect": "In24 Ga24 Zn24 O96", "side_Å": 12.96, "film's_density_g/cm³": 5.75}, "charge": "−1", "hydrogen_is": "H on metal", "atoms_within_4_Å_of_the_defect_or_described_below,_by_their_numbers_in_this_cell,_xyz_in_Å": "H 168: 0.00 0.00 0.00; In 13: 1.43 0.80 -0.85; In 15: -1.33 -1.21 -0.72; O 120: -2.32 0.17 0.85; In 14: -0.94 1.71 1.68; O 82: 1.06 2.28 0.66; O 167: 0.04 -2.69 0.31; O 118: 0.92 -0.34 -2.53; O 97: 2.58 -0.86 0.24; O 92: -2.02 0.30 -1.97; O 93: -0.31 0.29 3.02; Zn 66: 1.67 -2.37 1.31; O 81: 0.70 2.36 -2.23; O 149: -1.78 2.93 0.13; In 10: -3.21 1.53 -0.67; In 11: -0.67 0.96 -3.45; O 121: -0.78 -2.68 -2.36; O 131: -2.81 -2.51 0.06; In 1: 0.03 3.73 -0.81; Ga 29: 0.43 -3.62 -1.30; In 17: 3.71 0.68 1.22; O 113: 3.58 1.52 -0.85", "about_this_form": ["This form came from a search for H on metal, which usually isn't the lowest at this charge: in r²SCAN a hydroxyl beside a metal–metal bond is often lower."], "atoms": [{"line": "O 1s of atom 118", "is": "the most changed O within 4 Å", "neighbours_(and_how_many_O_each_metal_has)": "Ga at 1.82 Å (4 O), In at 2.10 Å (5 O), In at 2.25 Å (6 O)", "from_the_defect_Å": 2.72, "in_the_perfect_film": "Ga at 1.84 Å (4 O), In at 2.05 Å (5 O), In at 2.26 Å (6 O)", "moved_from_there_Å": 0.04, "initial-state_shift_in_r²SCAN_eV": -0.12, "of_which_the_change_from_the_perfect_film_eV": -0.35, "shift_with_the_hole_eV": {"r²SCAN": -0.02, "LAK": 0.0, "HSE06": -0.03}}, {"line": "In 3d of atom 13", "is": "the nearest metal to an H on metal", "neighbours": "O at 2.10, 2.15, 2.21, 2.26 and 2.29 Å; H at 1.85 Å; nearest metal In at 3.07 Å", "from_the_defect_Å": 1.85, "in_the_perfect_film": "O at 2.03, 2.05, 2.20, 2.20 and 2.24 Å; nearest metal In at 3.08 Å", "moved_from_there_Å": 0.21, "initial-state_shift_in_r²SCAN_eV": 0.33, "of_which_the_change_from_the_perfect_film_eV": -0.15, "shift_with_the_hole_eV": {"r²SCAN": 0.22, "LAK": 0.21, "HSE06": 0.21}}], "other_atoms_within_4_Å": {"columns": "the atom (and its neighbours), its distance from the defect in Å, its initial-state shift in r²SCAN, and the change in that from the perfect film, in eV", "rows": ["In 15 (5 O and 1 H, was 5 O) 1.93 -0.07 -0.07", "O 120 (In4) 2.48 -0.38 -0.26", "In 14 (5 O) 2.57 0.03 0.23", "O 82 (In4, was In3) 2.60 0.06 0.09", "O 167 (In2GaZn, was InGaZn) 2.70 0.04 0.11", "O 97 (In3Zn) 2.73 0.84 -0.02", "O 92 (In3) 2.84 -0.56 -0.29", "O 93 (InGaZn) 3.05 -0.33 0.06", "Zn 66 (4 O) 3.18 0.34 -0.06", "O 81 (In3Ga) 3.32 0.52 0.07", "O 149 (In4) 3.43 0.02 0.00", "In 10 (6 O) 3.61 -0.31 -0.12", "In 11 (6 O) 3.64 -0.33 -0.01", "O 121 (InGa2) 3.65 -0.03 -0.01", "O 131 (In4) 3.77 -0.35 -0.10", "In 1 (6 O) 3.82 0.07 -0.08", "Ga 29 (4 O) 3.86 0.05 0.09", "In 17 (5 O) 3.96 0.62 0.08", "O 113 (In2GaZn) 3.98 0.89 -0.03"]}, "initial-state_shifts_in_r²SCAN_of_the_cell's_96_O": {"mean_change_from_the_perfect_film_of_the_12_within_4_Å_eV": -0.06, "greatest_eV": {"here": 0.89, "at_the_same_sites_in_the_perfect_film": 0.92}, "number_over_+0.8_eV": {"here": 5, "at_the_same_sites_in_the_perfect_film": 5}}, "rough_addition_to_the_shifts_beside_the_defect_if_it_were_alone,_with_no_background_or_free_carriers,_as_a_point_charge_in_the_film's_calculated_static_permittivity_eV": -0.21, "mean_seconds_for_one_hole_on_16_vCPUs,_with_the_last_two_starting_from_r²SCAN's_orbitals": {"the start in PBEsol": 258, "r²SCAN": 486, "LAK": 542, "HSE06": 3118}, "run_times": ["r²SCAN ground state, with core levels and field gradients, in VASP, 2 runs (168 to 169 atoms): 765 to 965 s each on 16 vCPUs (AMD EPYC, Intel Xeon).", "single points with a core hole in r²SCAN, then LAK, then HSE06, in VASP, 2 runs (169 atoms): 4,261 to 4,553 s each on 16 vCPUs (AMD EPYC).", "LAK ground state, with core levels and field gradients, in VASP (169 atoms): 559 s on 16 vCPUs (AMD EPYC).", "HSE06 ground state, with core levels and field gradients, in VASP (169 atoms): 4,536 s on 16 vCPUs (Intel Xeon)."]}